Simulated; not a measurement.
{"formula": "TiMo7", "space_group": "R-3m", "property": "plasma frequency and Fermi velocity", "method": {"name": "r²SCAN", "program": "The DFT code and BoltzTraP2 26.3.1", "known_error": "In our tests on 28 metals, its plasma frequencies missed the measured ones by 13% in the median and were mostly too high, most of all in the magnets Fe and FeSn, at 1.7 and 2.6 times the measured."}, "notes": ["BoltzTraP2 interpolated the bands from 14212 irreducible k-points. The sums over the Fermi surface are at 300 K, without spin–orbit coupling. The plasma frequency is Drude's, unscreened. All electrons are taken to have one mean free path λ, which isn't calculated. Correlations that make electrons heavier are left out."], "structure": {"cell": {"a": 8.897, "c": 10.933}, "sites": [["Ti", "6c", 0, 0, 0.127], ["Mo", "6c", 0, 0, 0.377], ["Mo", "18h", 0.1663, 0.8337, 0.4576], ["Mo", "18h", 0.1663, 0.8337, 0.7083]], "relaxed_in": "r²SCAN", "starting_structure": "a calculated one from the Alexandria database"}, "values": {"plasma_frequency_eV": 6.19, "rms_fermi_velocity_1e5_m_per_s": 7.2, "resistivity_times_mean_free_path_1e-16_ohm_m2": 10.0, "lowest_plasma_frequency_eV": 6.08, "highest_plasma_frequency_eV": 6.4, "resistivity_times_mean_free_path_along_best_axis_1e-16_ohm_m2": 9.37, "resistivity_times_mean_free_path_along_worst_axis_1e-16_ohm_m2": 10.4}, "ground_state": {"method": "r²SCAN", "program": "dft", "energy_above_hull_meV_per_atom": 10, "magnetic_order": "none"}, "notes_on_the_results": {"notes": ["The plasma frequency is 6.08 eV in the ab plane and 6.40 along c, with a root mean square of 6.19. On their own k-mesh, these sums have 0.44 states per eV and atom at the Fermi level.", "The resistivity times λ is 10.4 × 10⁻¹⁶ Ω m² in the ab plane and 9.37 along c, with a harmonic mean of 10.0."]}, "run_times": {"this_property": ["r²SCAN single point with band energies, 38 runs (16 atoms, 196 k-points): from 6 s (bands at 58 k-points) to 94 s (bands at 789 k-points) on 16 vCPUs, summing to 32 min.", "BoltzTraP2, band interpolation and Boltzmann transport, 5 runs (16 atoms, 15 bands): from 7 s (290 irreducible k-points) to 33 s (1,782 irreducible k-points) on 4 vCPUs (AMD EPYC), summing to 64 s.", "BoltzTraP2, band interpolation and Boltzmann transport, 2 runs (16 atoms, 15 bands): 98 s (4,976 irreducible k-points) and 16 min (14,212 irreducible k-points) on 32 vCPUs (Intel Xeon).", "Together these used 18 vCPU-hours."]}}